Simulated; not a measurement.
{"formula": "Ba8AgAu5", "space_group": "I-4", "property": "relaxed structure and formation energy", "method": {"name": "r²SCAN", "program": "dft", "known_error": "On alloys and other crystals with few anions or none in our tests, it missed measured formation enthalpies by 0.05 eV per atom and volumes by 1.5% on average. Its competing phases and elements may have used any of our builds. Put on one zero, their energies agreed within 0.13 meV per atom in nine of ten, but about one magnetic run in fifty ended in another state."}, "notes": ["A learned potential took the relaxation's first steps, and DFT finished it. No distortion of lower symmetry was looked for, except any that an order of spins or orbitals brings, so the crystal may be unstable against one.", "The values with spin–orbit coupling rest on a further run, with no atom moved. All the others leave it out.", "The hull is built from a list of measured and predicted phases of these elements, in the same method. Most of those were relaxed by a learned potential and then loosely by DFT, which in a few left the potential's cell as it was.", "In our tests the cohesive energies of 22 transition metals missed by 0.4 eV per atom on average, and a compound carries its elements' errors in proportion.", "The states at the Fermi level are averaged over about 0.1 eV.", "A label such as Ba1 counts that element's sites, in the structure's order.", "The formation energy is relative to bcc Ba, fcc Ag and fcc Au.", "Our list of phases has no other structure of this formula, so none was compared."], "structure": {"cell": {"a": 10.146, "c": 10.121}, "sites": [["Ba", "8g", 0.0626, 0.1891, 0.3142], ["Ba", "8g", 0.0635, 0.3163, 0.9366], ["Ag", "2a", 0, 0, 0], ["Au", "2c", 0, 0.5, 0.25], ["Au", "8g", 0.1264, 0.2506, 0.6257]], "relaxed_in": "r²SCAN", "before_relaxation": {"source": "a calculated one from the Alexandria database", "space_group": "I-4", "cell": {"a": 10.251, "c": 10.219}, "sites": [["Ba", "8g", 0.062, 0.1889, 0.3138], ["Ba", "8g", 0.0639, 0.3162, 0.9363], ["Ag", "2a", 0, 0, 0], ["Au", "2c", 0, 0.5, 0.25], ["Au", "8g", 0.1266, 0.2507, 0.6252]]}}, "values": {"formation_energy_eV_per_atom": -0.61, "energy_above_hull_meV_per_atom": 11, "cohesive_energy_eV_per_atom": 3.2, "band_gap_eV": 0.0, "states_at_fermi_level_per_eV_per_atom": 0.96, "unenhanced_sommerfeld_coefficient_mJ_per_K2_per_mol_of_atoms": 2.26, "density_g_per_cm3": 6.99, "volume_Å3_per_atom": 37.21, "magnetic_order": "none", "formation_energy_with_spin_orbit_eV_per_atom": -0.609, "band_gap_with_spin_orbit_eV": 0.0, "states_at_fermi_level_with_spin_orbit_per_eV_per_atom": 0.85, "dimensions_of_bonding": 3, "is_polar": false, "nearest_neighbours_Å": {"Ba–Au": 3.28, "Ba–Ag": 3.34}, "neighbours": {"Ba1": "5 Au (3 at 3.28 to 3.30 and 2 at 3.74 to 3.78 Å), 1 Ag at 3.77 Å and 3 Ba (1 at 3.99, 1 at 4.03 and 1 at 4.04 Å)", "Ba2": "5 Au (2 at 3.28 to 3.29 and 3 at 3.72 to 3.74 Å), 1 Ag at 3.34 Å and 3 Ba (1 at 3.94, 1 at 3.99 and 1 at 4.03 Å)", "Ag": "8 Ba (4 at 3.34 and 4 at 3.77 Å)", "Au1": "8 Ba (4 at 3.28 and 4 at 3.74 Å)", "Au2": "8 Ba (4 at 3.28 to 3.30 and 4 at 3.72 to 3.78 Å)"}, "lowest_mixture_of_other_formulas": [{"formula": "Ba3Au2", "space_group": "R-3", "share_of_atoms": 0.714, "formation_energy_eV_per_atom": -0.657, "structure_is_from": "the Materials Project"}, {"formula": "Ba2AgAu", "space_group": "Pmc2_1", "share_of_atoms": 0.286, "formation_energy_eV_per_atom": -0.529, "structure_is_from": "OQMD"}], "energy_above_that_mixture_meV_per_atom": 11}, "notes_on_the_results": {"notes": ["The relaxed crystal is itself among the listed phases, one from Alexandria.", "No lower state came from starting with parallel or opposed spins."]}, "run_times": {"relaxation_and_ground_state": ["The learned potential PET-MAD, first guess at the structure, which DFT may not use (14 atoms): 10 s on 4 vCPUs (AMD EPYC).", "r²SCAN single point, 2 runs (14 atoms): 20 s (4×4×4 k-mesh, light settings) and 31 s (3×3×3 k-mesh, spin-polarised) on 4 vCPUs (AMD EPYC).", "r²SCAN single point, 9 runs (spin-polarised, light settings): from 13 s to 33 s (both of those: 14 atoms, 4×4×4 k-mesh) on 16 vCPUs (AMD EPYC), summing to 3.2 min.", "r²SCAN relaxation, 2 runs (14 atoms): 21 s (72 k-points, 5 steps) and 27 s (192 k-points, 3 steps) on 16 vCPUs (AMD EPYC).", "r²SCAN single point with band energies (14 atoms, 96 k-points, bands at 89 k-points): 39 s on 16 vCPUs (AMD EPYC).", "r²SCAN single point with density of states (14 atoms, 32 k-points, 256-point k-mesh for the density of states): 18 s on 16 vCPUs (AMD EPYC).", "r²SCAN+SOC single point with density of states (14 atoms, 32 k-points, 256-point k-mesh for the density of states): 56 s on 16 vCPUs (AMD EPYC).", "Together these used 98 vCPU-minutes."]}}